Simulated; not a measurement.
{"formula": "ZrRh4Zn2Si", "space_group": "P4/mmm", "property": "electric field gradients and quadrupole couplings", "method": {"name": "r²SCAN", "program": "dft", "known_error": "In our tests on 74 crystals, 83 quadrupole couplings of various elements lay typically 10% from the measured ones, and within 25% four times in five, though small ones can be far off."}, "notes": ["The gradients are for atoms at rest. Vzz is the tensor's principal value of largest size. A coupling is the size of eQVzz/h, for the isotope's tabulated quadrupole moment Q (Stone, IAEA, INDC(NDS)-0833, 2021). A site's number counts its element's sites in the structure's order."], "caution": "Some of these results are doubtful; see the notes after them.", "values": {"sites": {"Zr": {"Vzz_1e21_V_per_m2": 1.96, "asymmetry": 0.0, "isotope": "91Zr", "quadrupole_coupling_size_MHz": 8.36, "highest_NQR_line_MHz": 2.51}, "Rh": {"Vzz_1e21_V_per_m2": -2.48, "asymmetry": 0.34}, "Zn1": {"Vzz_1e21_V_per_m2": -2.3, "asymmetry": 0.0, "Vzz_axis": "along c", "isotope": "67Zn", "quadrupole_coupling_size_MHz": 6.77, "highest_NQR_line_MHz": 2.03}, "Zn2": {"Vzz_1e21_V_per_m2": 1.92, "asymmetry": 0.0, "Vzz_axis": "along c", "isotope": "67Zn", "quadrupole_coupling_size_MHz": 5.66, "highest_NQR_line_MHz": 1.7}, "Si": {"Vzz_1e21_V_per_m2": -0.28, "asymmetry": 0.0}}}, "structure": {"cell": {"a": 4.18, "c": 6.424}, "sites": [["Zr", "1a", 0, 0, 0], ["Rh", "4i", 0, 0.5, 0.2736], ["Zn", "1b", 0, 0, 0.5], ["Zn", "1c", 0.5, 0.5, 0], ["Si", "1d", 0.5, 0.5, 0.5]], "relaxed_in": "r²SCAN", "starting_structure": "a calculated one from the Open Quantum Materials Database"}, "ground_state": {"method": "r²SCAN", "program": "dft", "energy_above_hull_meV_per_atom": 0, "magnetic_order": "none"}, "notes_on_the_results": {"notes": ["At Zr, Rh and Si, a coarser mesh of k-points may change the gradient by up to a quarter, or by 0.04 × 10²¹ V/m² where it is small."]}, "run_times": {"this_property": ["r²SCAN single point with electric field gradients (8 atoms, 3,528 k-points): 14 s on 16 vCPUs (AMD EPYC).", "r²SCAN single point with electric field gradients (8 atoms, 1,620 k-points): 25 s on 4 vCPUs (AMD EPYC).", "Together these used 5.4 vCPU-minutes."]}}